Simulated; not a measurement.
{"formula": "Pr2MgIrO6", "space_group": "P2_1/c", "property": "band gap and magnetic moments under pressure", "method": {"name": "r²SCAN, from cells of slightly less and more volume with the shape and atoms relaxed, at 0 K", "program": "our DFT code", "known_error": "In our tests of r²SCAN on nine mostly stiff crystals without moments, the gap's dE/d ln V was on average 1.0 eV from the measured one and its dE/dP 7 meV per GPa, though a soft crystal's error per GPa can be many times that, and those tests say nothing of a magnet's slopes; none of those tests used our PAW files with 4f in the core."}, "notes": ["With 4f held in the core, the band edges are those of the other electrons, and the real crystal may have a 4f level between them.", "Spin–orbit coupling is left out. With Ir it can narrow the gap or close it, and change its slope.", "The remaining notes are on the crystal's structure and ground state.", "Pr is calculated as trivalent, with its 4f electrons held in the core, so their moment and levels are left out. Its PAW file is pslibrary's, regenerated with an added f projector that was set by agreement with VASP.", "Pr's filled 4f level can really lie above the anions' bands, and narrow the gap greatly.", "r²SCAN can choose the wrong magnetic order, or give one to a crystal that really has none."], "caution": "The crystal's structure or ground state is in some doubt; see the notes after the results.", "values": {"gap_slope_with_pressure_meV_per_GPa": -7.1, "gap_slope_with_log_volume_eV": 1.18, "least_direct_gap_slope_with_log_volume_eV": 1.06, "log_moment_slope_with_log_volume": 0.09, "hydrostatic_bulk_modulus_GPa": 167}, "structure": {"cell": {"a": 5.521, "b": 5.704, "c": 9.592, "beta": 125.47}, "sites": [["Pr", "4e", 0.2641, 0.0548, 0.7485], ["Mg", "2a", 0, 0, 0], ["Ir", "2d", 0.5, 0, 0.5], ["O", "4e", 0.1654, 0.0213, 0.2529], ["O", "4e", 0.253, 0.7084, 0.0489], ["O", "4e", 0.3468, 0.2124, 0.0459]], "relaxed_in": "r²SCAN", "starting_structure": "a calculated one from the Materials Project"}, "ground_state": {"method": "r²SCAN", "program": "our DFT code", "energy_above_hull_meV_per_atom": 0, "band_gap_eV": 0.13, "magnetic_order_without_4f_moments": "ferromagnetic", "kind_of_order_is_decided_in_this_method": false}, "notes_on_the_results": {"notes": ["With 1% less and more volume (steps of 0.01 in ln V), and the shape and atoms relaxed, in the same magnetic order, the pressure changes by +1.71 and −1.64 GPa, which is a bulk modulus of 167 GPa. Each 1% of volume changes a by 0.23%, b by 0.46% and c by 0.27%, and the angles too.", "The r²SCAN gap changes by −12 meV when squeezed and by +12 meV when stretched, so dE/d ln V is 1.18 eV and dE/dP is −7.1 meV per GPa.", "The least direct gap changes by −10 meV when squeezed and by +11 meV when stretched, so its dE/d ln V is 1.06 eV and its dE/dP is −6.3 meV per GPa.", "The integral of the spin density's size, which is 0.11 μB per atom, changes by −0.09% when squeezed and by +0.09% when stretched, so d ln m/d ln V is 0.09. The net moment doesn't change.", "The remaining notes are on the crystal's structure and ground state.", "The magnetic order is undecided, since the lowest states are too close to rank with confidence.", "The gap depends on the order: in r²SCAN and on the same k-points, another state, with opposed spins and no net moment, has a gap that is 0.17 eV wider.", "Without a U, the gap in r²SCAN of a compound with moments on an open d shell can be several times too narrow.", "The ground state leaves out spin–orbit coupling, which is strong on Ir, and can change or remove the moments, and with them the order and any gap.", "A further run with spin–orbit coupling ended with markedly other moments than the ground state's, which may or may not be the coupling's doing."]}, "run_times": {"this_property": ["Our DFT code, r²SCAN relaxation in a fixed cell, 9 runs (20 atoms, 150 k-points, spin-polarised): from 33 s (2 steps) to 72 s (4 steps) on 16 vCPUs (AMD EPYC), summing to 7.3 min.", "Our DFT code, r²SCAN single point with band energies, 3 runs (20 atoms, 150 k-points, bands at 169 k-points, spin-polarised): 35 to 38 s each on 16 vCPUs (AMD EPYC), summing to 1.9 min.", "Together these used 2.4 vCPU-hours."]}}